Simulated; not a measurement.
{"formula": "C10H16N2S2", "space_group": "C2/c", "property": "refractive index and optical absorption", "method": {"name": "r²SCAN+rVV10 by independent particles, moved to HSE06's gap, without excitons, local fields, phonons or spin–orbit coupling", "program": "dft", "known_error": "In our tests on three crystals of molecules or rare-gas atoms the refractive index was 6 to 9% too high, partly because their relaxed cells are denser than the measured ones."}, "notes": ["Local fields, which are strong in a molecule or a molecular ion, would lower the index most along its bonds, and can halve the birefringence.", "The onsets rest on HSE06's gap, which is too narrow in such crystals, and leave out excitons, which lower a real edge and so take back much of that error, or reverse it. In our two tests, that gap lay 0.3 and 0.4 eV above the measured edge of absorption.", "The remaining notes are on the crystal's structure and ground state.", "In a crystal of molecules, the gap in r²SCAN+rVV10 was typically 35 to 45% narrower than by G₀W₀ in our tests."], "values": {"refractive_index_at_long_wavelengths": 1.8, "electronic_permittivity": 3.23, "refractive_index_at_589_nm": 1.84, "refractive_index_at_589_nm_by_polarisation": {"nearly perpendicular to the bc plane": 1.78, "at 3° from c": 1.83, "along b": 1.91}, "birefringence_at_long_wavelengths": 0.105, "birefringence_at_589_nm": 0.13, "abbe_number": 23, "onset_of_direct_absorption_at_1_per_μm_eV": 4.06, "onset_above_band_gap_eV": 0.02, "onset_of_direct_absorption_at_10_per_μm_eV": 4.39, "direct_absorption_at_589_nm_per_μm": 0, "efficiency_of_an_ideal_solar_cell_0.5_μm_thick_by_direct_absorption_percent": 0.0}, "structure": {"cell": {"a": 20.591, "b": 5.539, "c": 10.918, "beta": 122.15}, "sites": [["C", "8f", 0.0394, 0.2338, 0.3207], ["C", "8f", 0.0549, 0.4548, 0.4182], ["C", "8f", 0.1036, 0.2328, 0.2918], ["C", "8f", 0.1326, 0.4465, 0.9547], ["C", "8f", 0.2215, 0.4678, 0.3703], ["H", "8f", 0.0105, 0.4076, 0.863], ["H", "8f", 0.0433, 0.0668, 0.3782], ["H", "8f", 0.0559, 0.4029, 0.5154], ["H", "8f", 0.1309, 0.2556, 0.9284], ["H", "8f", 0.1781, 0.471, 0.0684], ["H", "8f", 0.2156, 0.3583, 0.8179], ["H", "8f", 0.2331, 0.326, 0.3154], ["H", "8f", 0.2314, 0.0185, 0.5167], ["N", "8f", 0.1516, 0.4124, 0.365], ["S", "8f", 0.1123, 0.0319, 0.1872]], "relaxed_in": "r²SCAN+rVV10", "starting_structure": "a measured one from the Crystallography Open Database"}, "ground_state": {"method": "r²SCAN+rVV10", "program": "dft", "energy_above_hull_meV_per_atom": 121, "magnetic_order": "none"}, "notes_on_the_results": {"notes": ["Every transition is moved up by 0.88 eV, which makes the least direct gap 4.06 eV, as in HSE06. That is also its band gap, to within 0.02 eV.", "The transition across r²SCAN+rVV10's least direct gap, at Γ, is weak: its Kane energy 2|p|²/m is 0.30 eV, as a mean over polarisations. The first transition at that point whose mean Kane energy is 1 eV or more lies 0.36 eV higher.", "Some polarisation reaches 1 per μm at 4.06 eV, and at 4.28 eV all of them do, a spread of 0.22 eV. The first polarisation lies at 55° from a and the last at 20° from c, 87° apart.", "Up to 11 eV, the mean ε₂, smoothed by 0.1 eV, has peaks of 3.2 at 4.9 eV, 1.6 at 6.6 eV and 2.1 at 8.4 eV.", "The remaining notes are on the crystal's structure and ground state.", "Its volume ends 6% smaller than in the measured structure from which it began. The calculation leaves out thermal and zero-point expansion."]}, "run_times": {"this_property": ["HSE06 single point with band energies (60 atoms, 16 k-points, bands at 4 k-points): 29 s on 16 vCPUs (AMD EPYC).", "r²SCAN+rVV10 single point with independent-particle optics (60 atoms, 40 k-points, 20-point k-mesh for the optics, 213 bands, k·p interpolation between the k-points): 41 s on 16 vCPUs (Intel Xeon).", "r²SCAN+rVV10 single point with independent-particle optics (60 atoms, 40 k-points, 1 k-point for the optics, 82 empty bands): 23 s on 16 vCPUs (AMD EPYC).", "Together these used 25 vCPU-minutes."]}}